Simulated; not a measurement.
{"formula": "MnFeAlS4", "space_group": "P4_122", "property": "magnetic ground state among collinear orders", "method": {"name": "r²SCAN", "program": "dft", "known_error": "On insulators without a U in our tests, it told rightly whether a magnet has a net moment or is an antiferromagnet in 124 of 135, missed measured ordered moments by 0.4 μB on average, and gave an order to 9 of 22 that really have none. Its competing phases and elements may have used any of our builds. Put on one zero, their energies agreed within 0.13 meV per atom in nine of ten, but about one magnetic run in fifty ended in another state."}, "notes": ["The moments are spins alone, and a site's is that within a sphere whose radius is about 0.4 of its atom's shortest bond.", "A label such as S1 counts that element's sites, in the structure's order.", "r²SCAN's large moments can open a gap in a chalcogenide or pnictide of Fe, Co or Ni that is really a metal, as FeSe is, though a real gap may also be over twice as wide."], "caution": "Some of these results are doubtful; see the notes after them.", "structure": {"cell": {"a": 7.162, "c": 10.089}, "sites": [["Mn", "4c", 0.2527, 0.2527, 0.375], ["Fe", "4a", 0, 0.2439, 0], ["Al", "4b", 0.5, 0.2495, 0], ["S", "8d", 0.0167, 0.2537, 0.7563], ["S", "8d", 0.2522, 0.4793, 0.9887]], "relaxed_in": "r²SCAN", "starting_structure": "a calculated one from the Open Quantum Materials Database"}, "values": {"magnetic_order": "ferrimagnetic", "kind_of_order_is_decided_in_this_method": true, "net_moment_μB_per_formula_unit": 0.0, "site_moments_μB": {"Mn": 3.97, "Fe": -3.75, "S1": -0.15, "S2": -0.07}, "list_of_orders": [{"order": "the ground state's order (spins opposed in none of the Fe–Fe pairs at 3.53 Å, all of the Fe–Mn pairs at 4.19 Å and all at 4.23 Å)", "energy_meV_per_magnetic_atom": -254}, {"order": "spins opposed in none of the Fe–Fe pairs at 3.53 Å, all of the Fe–Mn pairs at 4.19 Å and half at 4.23 Å", "energy_meV_per_magnetic_atom": -225}, {"order": "spins opposed in none of the Fe–Fe pairs at 3.53 Å, all of the Fe–Mn pairs at 4.19 Å and none at 4.23 Å", "energy_meV_per_magnetic_atom": -193}, {"order": "spins opposed in all of the Fe–Fe pairs at 3.53 Å, half of the Fe–Mn pairs at 4.19 Å and half at 4.23 Å", "energy_meV_per_magnetic_atom": -162}, {"order": "parallel spins", "energy_meV_per_magnetic_atom": 0}]}, "ground_state": {"method": "r²SCAN", "program": "dft", "energy_above_hull_meV_per_atom": 35}, "notes_on_the_results": {"notes": ["By their coarse meshes of k-points, the list's energies can be several meV off.", "Spins are parallel out to 3.53 Å, and opposed in all of the Fe–Mn pairs at 4.19 Å and in all at 4.23 Å.", "This is the lowest state found from 24 collinear starts. The list's distances and energies, per Mn or Fe atom, are from rougher runs with fewer k-points, on one structure close to the final one. With the two compared states relaxed and with the full k-points, this state lies 153 meV per Mn or Fe atom below parallel spins. The list leaves out further states, from −167 up."]}}